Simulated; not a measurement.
{"formula": "Mg4Pt2In5", "space_group": "P2/m", "property": "orbital make-up of the electronic states", "method": {"name": "r²SCAN, with Löwdin's projections of the states", "program": "our DFT code", "known_error": "In our tests on 61 crystals, our DFT code and VASP agreed within 0.05 eV on a centre and 1 point on a share nine times in ten, but another choice of orbitals often changes a share by 10 to 60% of itself, and typically moves a centre by 0.1 eV, or by 0.3 for an early metal's d and 0.7 for a metal's p."}, "notes": ["Our DFT code projects the states on free atoms' orbitals, made orthogonal by Löwdin's method, and our own script averages over energy, so counts and shares are approximate.", "A shell's centre is the mean energy of the middle 80% of its filled states, over all its element's atoms, and its marks are the means around their 10% and 90% points. Its count includes its share of the bonds, so a formally empty shell has one too.", "Energies are from the Fermi level, and states are counted down to −12 eV, or −17 for In 5s and In 5p. A shell may have gaps between its marks, so its centre is a mean and needn't be a level. Weight in a distant band can pull a mark far out, and the centre too.", "Densities of states are of both spins, and are converged to about 5%, except beside narrow peaks and in dips. Those at the Fermi level are averaged over about 0.1 eV, so beside a steep edge they take in its tail.", "The rest of the states lies in shells that aren't named, such as most elements' outer s, or in no orbital, as between the atoms. Most metals' empty p shells aren't projected on, so their neighbours' counts and shares take in part of that weight.", "These states are calculated without spin–orbit coupling, which would split In 5p and Pt 5d."], "structure": {"cell": {"a": 7.585, "b": 3.207, "c": 9.506, "beta": 92.62}, "sites": [["Mg", "2m", 0.3013, 0, 0.1453], ["Mg", "2m", 0.305, 0, 0.5641], ["Pt", "2n", 0.4144, 0.5, 0.3559], ["In", "1b", 0, 0.5, 0], ["In", "2n", 0.0398, 0.5, 0.3357], ["In", "2n", 0.349, 0.5, 0.8579]], "relaxed_in": "r²SCAN", "starting_structure": "a calculated one from the Alexandria database"}, "values": {"filled_shells": {"Pt 5d": {"electrons_per_atom": 9.3, "centre_eV": -3.35, "lower_mark_eV": -4.7, "upper_mark_eV": -1.9}, "In 5s": {"electrons_per_atom": 1.3, "centre_eV": -5.34, "lower_mark_eV": -8.4, "upper_mark_eV": -1.4}, "In 5p": {"electrons_per_atom": 2.4, "centre_eV": -3.14, "lower_mark_eV": -7.1, "upper_mark_eV": -0.5}}, "states_at_the_fermi_level_per_eV_per_atom": 0.33, "mean_states_per_eV_per_atom_in_ranges_from_the_fermi_level": {"−1.5 to 0 eV": 0.39, "−0.3 to 0 eV": 0.35, "0 to 0.3 eV": 0.33, "0 to 1.5 eV": 0.33}, "shares_at_the_fermi_level_percent": {"In 5p": 57, "Pt 5d": 11, "In 5s": 11, "the rest": 21}, "states_at_the_fermi_level_per_eV_per_atom_of_its_element": {"Pt 5d": 0.2, "In 5s": 0.081, "In 5p": 0.42}}, "ground_state": {"method": "r²SCAN", "program": "our DFT code", "energy_above_hull_meV_per_atom": 63, "magnetic_order": "none"}, "notes_on_the_results": {"notes": ["Within 1.5 eV of the Fermi level the density of states, per eV and atom and averaged over about 0.1 eV, is highest (0.47) at −0.55 eV. Within 1.5 eV of the Fermi level it is lowest (0.32) at +0.25 eV."]}, "run_times": {"this_property": ["Our DFT code, r²SCAN single point with density of states (11 atoms, 220 k-points, 1,260-point k-mesh for the density of states): 58 s on 16 vCPUs (AMD EPYC)."]}}